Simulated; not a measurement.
{"formula": "LaIr4B4", "space_group": "P4_2/n", "property": "core-level binding energy in X-ray photoemission", "of": {"line": "Ir 4f7/2"}, "method": {"name": "HSE06 without the valence electrons' spin–orbit coupling, with a core electron lifted to the Fermi level on one atom in a supercell of 36 atoms, and the valence electrons relaxed (ΔSCF)", "program": "dft", "known_error": "In our tests without moments, this calculation in HSE06 put 15 measured lines of elements past Ti too low by 0.4 to 2.8 eV, so only differences between one element's crystals should be set against measurements."}, "notes": ["The energies are the calculation's own, with no measured line to set their scale. In the supercell, the DFT code's search for a lower state of the electrons was off. Satellites, vibrations and surfaces are left out.", "The remaining notes are on the crystal's structure and ground state.", "A real form can lie above another if it is made at high pressure or temperature. DFT can also misrank two forms, as r²SCAN puts rutile above anatase, and hcp Co above bcc."], "caution": "The crystal's structure or ground state is in some doubt; see the notes after the results.", "values": {"binding_energy_from_the_fermi_level_eV": 60.14, "counted_from": "the Fermi level"}, "structure": {"origin_choice": 2, "cell": {"a": 7.717, "c": 3.96}, "sites": [["La", "2a", 0.25, 0.25, 0.25], ["Ir", "8g", 0.0909, 0.6408, 0.1438], ["B", "8g", 0.0296, 0.9082, 0.1445]], "relaxed_in": "r²SCAN", "starting_structure": "a measured one from the Crystallography Open Database"}, "ground_state": {"method": "r²SCAN", "program": "dft", "energy_above_hull_meV_per_atom": 10, "magnetic_order": "none"}, "notes_on_the_results": {"notes": ["The same calculation in plain r²SCAN gives 61.12 eV. Part of that difference is the core's own, and alike in all of the element's crystals.", "The remaining notes are on the crystal's structure and ground state.", "The crystal lies 10 meV per atom above another structure of this formula, one from our own calculations in space group P-1."]}, "run_times": {"this_property": ["HSE06 single point (18 atoms, 90 k-points): 38 s on 16 vCPUs (AMD EPYC).", "HSE06 ΔSCF core-level binding energy from a ground state and a spin-polarised core-hole run (36 atoms, 45 k-points): 51 min on 32 vCPUs (AMD EPYC).", "r²SCAN single point (18 atoms, 90 k-points): 16 s on 4 vCPUs (AMD EPYC).", "r²SCAN ΔSCF core-level binding energy from a ground state and a spin-polarised core-hole run (36 atoms, 45 k-points): 2.1 min on 16 vCPUs (AMD EPYC).", "Together these used 28 vCPU-hours."]}}